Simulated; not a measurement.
{"formula": "BaHfN2", "space_group": "P4/nmm", "property": "point defect", "of": {"defect": "Al on Hf's site"}, "method": {"name": "HSE06 supercell at one k-point, with the atoms held where r²SCAN left them after a search in PBEsol, and corrected for its size", "program": "VASP 6.6.1, with our DFT code for the band gap and the permittivities, and pydefect 0.10.1 for the correction", "known_error": "Only two deep acceptors' levels were checked, which were 0.06 and 0.13 eV deeper than measured."}, "notes": ["Charges from +1 to −1 were calculated, in a supercell of 64 atoms whose images lie 11.7 Å apart. There, at one mean-value k-point, away from Γ, VASP relaxed seven defect structures with PBEsol, and then, with r²SCAN, the best at each charge that the defect held. A relaxation stops, often at its first step in the second functional, once it is predicted to gain under 4 meV more in the first or 8 meV in the second, and that gain is counted. One that runs out of steps may have up to 50 meV left. The size correction (after Kumagai and Oba) uses a static permittivity of 20 to 31 by axis.", "Only the nearest neighbours are listed, so longer bonds may be left out.", "The remaining notes are on the crystal's structure and ground state.", "The gap in r²SCAN is typically 20 to 30% too narrow, by our tests."], "values": {"host_band_gap_eV": 2.29, "stable_charges": [0, -1], "transition_levels": [{"charges": "0/-1", "above_valence_band_eV": 0.66, "below_conduction_band_eV": 1.63}]}, "structure": {"origin_choice": 2, "cell": {"a": 4.132, "c": 8.394}, "sites": [["Ba", "2c", 0.25, 0.25, 0.3486], ["Hf", "2c", 0.25, 0.25, 0.9145], ["N", "2a", 0.75, 0.25, 0], ["N", "2c", 0.25, 0.25, 0.679]], "relaxed_in": "r²SCAN", "starting_structure": "a calculated one from the Materials Project"}, "ground_state": {"method": "r²SCAN", "program": "our DFT code", "energy_above_hull_meV_per_atom": 0, "magnetic_order": "none"}, "notes_on_the_results": {"notes": ["VASP then ran HSE06 on three of the defect's structures and on the perfect cell, with the atoms held. Those are the states that were stable in r²SCAN or might become so, and the hybrid hasn't tested any other charge. The valence-band top is the perfect cell's highest level, moved by r²SCAN's step from its k-point to the true top, and the gap of 2.3 eV is HSE06's by our DFT code. These values leave out spin–orbit coupling, which narrows the ground state's gap by 0.07 eV.", "As the Fermi level rises through the gap, the defect's charge goes from 0 to −1. (0/−1) lies 0.66 eV above the valence-band top and 1.63 eV below the conduction-band bottom. No positive state was found to be stable in the gap.", "Counting from the valence-band top, the study from r²SCAN's energies, in the same gap, has (0/−1) at 0.71 eV.", "At a charge of −1, it has 5 N at 1.89 to 2.15 Å, where Hf had 5 N at 1.98 to 2.19 Å. At a charge of 0, with one unpaired electron and 76% of the atoms' spin on one N, it has 5 N at 1.92 to 2.11 Å, where Hf had 5 N at 1.98 to 2.19 Å."]}, "run_times": {"this_property": ["Our DFT code, r²SCAN single point (8 atoms, 64 k-points): 10 s on 4 vCPUs (Intel Xeon Platinum 8488C).", "Our DFT code, HSE06 single point with band energies (8 atoms, 64 k-points, bands at 1 k-point): 25 s on 16 vCPUs (AMD EPYC).", "Our DFT code, r²SCAN single point with band energies (8 atoms, 128 k-points, bands at 4 k-points): 8 s on 4 vCPUs (AMD EPYC).", "Our DFT code, r²SCAN DFPT Γ-point phonons, permittivity and Born charges with their ground state (8 atoms, 100 k-points, further k-points of its own for the field's response): 25 s on 16 vCPUs (AMD EPYC).", "pydefect, finite-size charge corrections, 12 runs: 2 to 3 s each on 4 vCPUs (Intel Xeon), summing to 26 s.", "Its runs, timed or not, include those on the perfect crystal, and the semilocal search for the defect's structures."]}}